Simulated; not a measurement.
{"fragment": "Ni(iPr-amd)2", "formula": "NiC16H34N4", "covered_by": "C2H5*, 8 in the cell, or 4.9 a nm²", "abbreviations": {"iPr-amd": "N,N'-diisopropylacetamidinate, C8H17N2"}, "face": "NiAl(110)", "about": "Part of a network of reactions for the thermal atomic layer deposition of NiAl on itself. The slab was cut from the crystal at rev-vdW-DF2's lattice (a = 2.881 Å), and is 6.2 Å thick, with its lowest 50% of atoms held and Al and Ni outermost. In rev-vdW-DF2 it had the lowest surface energy of 8 endings of 5 low-index faces that aren't polar, each in its smallest cell, at chemical potentials midway between those of the film's equilibria with its two neighbouring solids. In rev-vdW-DF2's tests of this slab with Cl, CO and an adatom, a finer k-mesh than the energies' moved an energy of adsorption by up to 0.02 eV (1.2%), a wider cell (where the site was the same) by 0.01 eV (1.1%), and more held layers by 0.04 eV (2.9%), where the percentages are of those energies' mean size.", "method": "Plane-wave PAW DFT in our DFT code. rev-vdW-DF2 made the structures and vibrations, from starts that learned potentials proposed, and r²SCAN+rVV10, optB88-vdW and RPBE are single points on those structures. optB88-vdW is close kin to rev-vdW-DF2, so their agreement shows little. RPBE has no dispersion, so it binds large fragments too weakly, to the slab and to each other. A star marks what is adsorbed. Energies are electronic, with no zero-point energy unless they say so. PET-MAD ran with D3 dispersion. The slab is Al56Ni56, with its lowest 56 atoms held, in a cell of 1.64 nm² by 27.5 Å, with a dipole correction. Its k-mesh is 2×2 shifted for structures and 3×3 for energies, which are extrapolated from a Gaussian smearing of 0.2 eV. Each energy had a search for lower electronic states. rev-vdW-DF2's also tested for a magnet, and the other methods have spin only where it found one. In a bond or a structure the slab's atoms are marked (s) and the layer's (l), and z is from the slab's highest atom under the layer alone. Atoms count as bonded within 1.22 times the sum of their covalent radii plus 0.1 Å, and hollows of different stacking aren't told apart. Wavenumbers are with the slab held still, so by the reduced mass the stretch of a bond to one of its atoms is too low, by up to about half where that atom is much the lighter. The layer is held still too, so the stretch of a heavy atom's bond to one of its light atoms can be several times too low. The layer's copies are spectators, and whatever the equation names is added to them. Every structure has that same count, which stay whole on the slab but are arranged anew, and its energy is taken against the layer alone, as its own search arranged it, which needn't be the lowest way. What is added can squeeze the spectators into the rest of a small cell, which can cost more than on a wide face at this coverage. Only a metal atom that is added, bare or in a complex, may bond to spectators, and not if one of its ligands is their like. Any other bond to one counts as another species, and so as another step. Whether such a layer would form, or last at a process's temperature, isn't tested here.", "the_layer_alone_in_rev-vdW-DF2": {"copies_by_their_bonds": {"C to 1 Al": 5, "C to 1 Al and 1 Ni": 2, "C to 1 Ni": 1}}, "known_errors": ["Against 9 binding energies of H, O and small molecules on Ru, Rh and Ir, derived from measurements, the mean absolute error was 0.33 eV (29% of the mean size) in rev-vdW-DF2, 0.49 (43%) in r²SCAN+rVV10, 0.33 (29%) in optB88-vdW and 0.29 (25%) in RPBE. In rev-vdW-DF2, all of them were too strong. RPBE's error is mostly that of NH₃ and two alkanes, which it binds too weakly or not at all. In rev-vdW-DF2, 7 differences between them of over 0.2 eV (0.61 on average) were 25% off, and 100% had the right sign. So rev-vdW-DF2 missed our pass mark (0.2 eV and 25%, with differences under 50% off and 85% right in sign). Trends between faces are barely tested. No measured case had a halogen, a precursor or a large ligand, or was on Mo or a compound.", "In all 26 whole reactions that were checked against tabulated enthalpies (of metal halides, carbonyls and RuO₄), all four methods put the way from the gaseous precursor to the film too far uphill, by a mean 1.6 to 1.9 eV a molecule (47% to 57% of the mean size). Their spread doesn't show this error, and how it's shared among the steps is unknown.", "That check is of clean faces. Among spectators only two values were checked, water's binding among O on Ru and CO's barrier to burning among O on Rh (with 0.44 of a layer, against the measured 0.5), and the mean absolute error was 0.18 eV (20% of the mean size) in rev-vdW-DF2, 0.33 (37%) in r²SCAN+rVV10, 0.18 (21%) in optB88-vdW and 0.27 (30%) in RPBE. These are too few for a pass.", "A lower arrangement may exist. A fragment that is no step's reactant has seldom had such a start.", "Of 161 random states and tops on covered faces, a search twice as long from another seed found one lower by over 0.1 eV for 29 (18%), by 1.12 eV at most, and only a higher one for 25. It found one for 1 of the 2 that had none.", "In 14 random cases with no spin in the narrower cells, VASP's r²SCAN+rVV10 gave the saddles' heights over their two ends within 0.008 eV of this program's on average (1.0% of their mean size), and 0.04 eV at worst."], "search": "The learned potential PET-MAD relaxed 56 starts, and then 32 changes to the lowest. The starts brought the free molecule down onto the layer or into a hole in it, or took its poses from the clean face, so a lower form may lie behind a barrier. One more had DFT's state on the clean face, held while the spectators settled. Some were set aside, as a spectator broke up (1 start). Another learned potential relaxed the lowest again. DFT relaxed 5 of the proposed structures.", "reaction": "Ni(iPr-amd)2(g) → Ni(iPr-amd)2*", "its_energy_eV": {"covered": {"rev-vdW-DF2": -0.93, "r²SCAN+rVV10": -1.0, "optB88-vdW": -1.34, "RPBE": 0.66, "range": "2.00 eV, 204% of their mean size (0.41 eV without RPBE)", "signs": "differ, but only by RPBE's"}, "clean": {"rev-vdW-DF2": -2.07, "r²SCAN+rVV10": -2.23, "optB88-vdW": -2.36, "RPBE": 1.0}}, "rise_from_the_clean_face_eV": {"rev-vdW-DF2": 1.15, "r²SCAN+rVV10": 1.23, "optB88-vdW": 1.02, "RPBE": -0.33, "range": "1.56 eV, 167% of their mean size (0.21 eV without RPBE)", "signs": "differ, but only by RPBE's"}, "in_rev-vdW-DF2": {"bonded": "it lies clear of the slab", "bonded_on_the_clean_face": "Ni to 2 Al and 2 Ni; N to 1 Al (×2)", "bonds_to_the_slab_Å": "none, and the nearest contact is 4.15 Å", "own_bonds_Å": {"C2–C6": 1.5, "Ni1–N7": 1.91, "C6–N7": 1.35, "N7–C8": 1.46, "C8–C10": 1.53, "C8–C14": 1.54, "Ni1–N18": 1.93, "C6–N18": 1.32, "N18–C19": 1.46, "C19–C21": 1.53, "C19–C25": 1.52, "C29–C33": 1.5, "Ni1–N34": 1.95, "C33–N34": 1.33, "N34–C35": 1.46, "C35–C37": 1.53, "C35–C41": 1.54, "Ni1–N45": 1.91, "C33–N45": 1.34, "N45–C46": 1.46, "C46–C48": 1.53, "C46–C52": 1.53}, "bader_charge_e": 0.12, "bader_charges_e": {"Ni1": 0.86, "C2": 0.0, "C6": 1.01, "N7": -1.07, "C8": 0.38, "C10": 0.02, "C14": 0.02, "N18": -1.13, "C19": 0.39, "C21": 0.02, "C25": 0.03, "C29": 0.01, "C33": 1.02, "N34": -1.13, "C35": 0.39, "C37": 0.03, "C41": 0.02, "N45": -1.11, "C46": 0.39, "C48": 0.03, "C52": 0.03}, "work_function_eV": {"the_layer_alone": 4.01, "with_it": 3.66}, "wavenumbers_cm-1": "24 25 34 36 44 52 57 61 64 70 82 94 99 105 112 123 126 133 138 143 148 170 180 200 205 209 216 225 230 236 246 246 266 271 283 286 300 312 366 378 381 396 407 420 440 448 450 473 498 527 531 542 557 614 669 783 807 816 820 859 870 894 896 898 903 914 916 916 921 926 928 985 1000 1001 1002 1043 1051 1103 1105 1109 1115 1117 1127 1143 1152 1157 1164 1181 1188 1297 1300 1301 1302 1318 1320 1327 1333 1339 1341 1343 1344 1345 1348 1360 1362 1364 1366 1408 1412 1420 1425 1426 1426 1428 1430 1432 1433 1436 1438 1438 1440 1444 1447 1451 1454 1456 1457 1480 1481 1504 1521 2872 2899 2907 2931 2937 2938 2940 2941 2942 2943 2948 2951 2953 2967 2994 2998 2999 3003 3006 3006 3008 3011 3013 3014 3014 3016 3021 3026 3030 3037 3045 3045 3050 3077", "to_the_nearest_spectators_Å": ["H47–H(l) 2.34", "H27–H(l) 2.37", "H5–H(l) 2.40"], "structure_Å": "Ni1 0.00 0.00 6.13; C2 0.78 3.74 5.54; H3 -0.10 4.37 5.73; H4 1.59 4.06 6.21; H5 1.11 3.92 4.50; C6 0.46 2.28 5.72; N7 -0.76 1.73 5.91; C8 -1.86 2.37 6.63; H9 -2.55 1.54 6.85; C10 -1.44 2.96 7.99; H11 -0.90 2.21 8.58; H12 -2.33 3.28 8.56; H13 -0.79 3.84 7.86; C14 -2.65 3.37 5.77; H15 -2.09 4.29 5.57; H16 -3.58 3.66 6.29; H17 -2.92 2.92 4.81; N18 1.34 1.30 5.66; C19 2.76 1.52 5.39; H20 2.85 2.46 4.81; C21 3.55 1.71 6.69; H22 4.62 1.87 6.48; H23 3.45 0.82 7.34; H24 3.17 2.57 7.26; C25 3.32 0.40 4.53; H26 3.15 -0.58 5.00; H27 2.81 0.38 3.55; H28 4.40 0.53 4.37; C29 -1.09 -3.69 6.34; H30 -2.05 -3.84 6.86; H31 -0.34 -4.36 6.79; H32 -1.22 -4.00 5.29; C33 -0.65 -2.25 6.41; N34 0.60 -1.82 6.50; C35 1.72 -2.71 6.81; H36 1.33 -3.51 7.47; C37 2.80 -1.98 7.60; H38 3.56 -2.69 7.96; H39 3.31 -1.23 6.98; H40 2.36 -1.46 8.47; C41 2.31 -3.39 5.56; H42 3.09 -4.11 5.86; H43 2.76 -2.66 4.88; H44 1.54 -3.94 5.00; N45 -1.47 -1.20 6.33; C46 -2.86 -1.32 5.88; H47 -3.02 -2.36 5.55; C48 -3.14 -0.43 4.67; H49 -3.03 0.63 4.93; H50 -2.44 -0.65 3.86; H51 -4.16 -0.60 4.30; C52 -3.83 -1.05 7.03; H53 -3.72 -0.03 7.41; H54 -3.65 -1.74 7.87; H55 -4.87 -1.19 6.70; H(l) -3.42 -3.58 3.59; H(l) 4.28 1.37 1.98; H(l) 1.58 4.25 2.18"}, "notes": ["Ni(iPr-amd)2* is bound differently on the clean face (Ni to 2 Al and 2 Ni; N to 1 Al (×2)), so the two faces' values are of unlike states."], "run_times": ["a search for a fragment's layers with the learned potential PET-MAD (238 atoms): 16,288 s on 16 vCPUs (Intel Xeon).", "anneals by molecular dynamics, and relaxations with a learned potential, and not DFT (168 atoms): 111 s on one shared H100.", "relaxations with a learned potential, and not DFT, 2 runs (168 to 223 atoms): 2 to 3 s each on one shared H100.", "rev-vdW-DF2 relaxation of a slab in our DFT code, 9 runs (168 to 223 atoms): 403 to 1,460 s each on 16 vCPUs (AMD EPYC, Intel Xeon).", "rev-vdW-DF2 single point on a slab in our DFT code, with a search for lower electronic states, 3 runs (168 atoms): 129 to 836 s each on 16 vCPUs (AMD EPYC, Intel Xeon).", "a search for a fragment's poses with the learned potential PET-MAD (167 atoms): 935 s on 16 vCPUs (AMD EPYC).", "a search for a fragment's poses among spectators with the learned potential PET-MAD (223 atoms): 2,015 s on 16 vCPUs (AMD EPYC).", "a search for spectators' places around a held fragment with the learned potential PET-MAD (223 atoms): 485 s on 16 vCPUs (AMD EPYC).", "r²SCAN+rVV10 single point on a slab in our DFT code, with a search for lower electronic states (168 atoms): 371 s on 16 vCPUs (AMD EPYC).", "optB88-vdW single point on a slab in our DFT code, with a search for lower electronic states (168 atoms): 185 s on 16 vCPUs (Intel Xeon).", "RPBE single point on a slab in our DFT code, with a search for lower electronic states (168 atoms): 142 s on 16 vCPUs (Intel Xeon).", "rev-vdW-DF2 single point on a slab in our DFT code, with a search for lower electronic states (223 atoms): 761 s on 32 vCPUs (Intel Xeon).", "rev-vdW-DF2 force constants of an adsorbate by finite differences in our DFT code, 10 runs (223 atoms): 1,085 to 4,160 s each on 16 vCPUs (AMD EPYC, Intel Xeon).", "r²SCAN+rVV10 single point on a slab in our DFT code, with a search for lower electronic states (223 atoms): 1,510 s on 32 vCPUs (Intel Xeon).", "optB88-vdW single point on a slab in our DFT code, with a search for lower electronic states (223 atoms): 138 s on 32 vCPUs (Intel Xeon).", "RPBE single point on a slab in our DFT code, with a search for lower electronic states (223 atoms): 87 s on 32 vCPUs (Intel Xeon)."]}